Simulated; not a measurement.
{"formula": "C13H14ClN5", "space_group": "P-1", "property": "band gap", "method": {"name": "HSE06, without phonons or spin–orbit coupling, but for the values that name the coupling", "program": "dft", "known_error": ""}, "notes": ["Coordinates of k are in the reciprocal axes of the conventional cell."], "structure": {"cell": {"a": 5.844, "b": 7.854, "c": 13.296, "alpha": 85.87, "beta": 83.64, "gamma": 76.68}, "sites": [["C", "2i", 0.0055, 0.4528, 0.3464], ["C", "2i", 0.0447, 0.0175, 0.6415], ["C", "2i", 0.0673, 0.4529, 0.7393], ["C", "2i", 0.0808, 0.091, 0.1931], ["C", "2i", 0.102, 0.9204, 0.7295], ["C", "2i", 0.1073, 0.5922, 0.188], ["C", "2i", 0.1788, 0.2214, 0.9208], ["C", "2i", 0.1894, 0.9001, 0.3702], ["C", "2i", 0.1973, 0.7228, 0.9179], ["C", "2i", 0.2239, 0.219, 0.0313], ["C", "2i", 0.2483, 0.4117, 0.3558], ["C", "2i", 0.2435, 0.7228, 0.0278], ["C", "2i", 0.3575, 0.9256, 0.2922], ["H", "2i", 0.1193, 0.5895, 0.5965], ["H", "2i", 0.183, 0.0277, 0.5814], ["H", "2i", 0.1934, 0.0873, 0.8982], ["H", "2i", 0.2138, 0.5879, 0.8964], ["H", "2i", 0.2531, 0.422, 0.7505], ["H", "2i", 0.2393, 0.8214, 0.4379], ["H", "2i", 0.2444, 0.3488, 0.0492], ["H", "2i", 0.2627, 0.8524, 0.0461], ["H", "2i", 0.2831, 0.8528, 0.7368], ["H", "2i", 0.3157, 0.2737, 0.875], ["H", "2i", 0.3346, 0.7742, 0.872], ["H", "2i", 0.3873, 0.1246, 0.0442], ["H", "2i", 0.4078, 0.6295, 0.0403], ["H", "2i", 0.456, 0.1309, 0.7015], ["N", "2i", 0.0343, 0.1703, 0.0992], ["N", "2i", 0.0551, 0.6725, 0.0959], ["N", "2i", 0.3082, 0.0187, 0.2061], ["N", "2i", 0.338, 0.5478, 0.2038], ["N", "2i", 0.4062, 0.4571, 0.2878], ["Cl", "2i", 0.3577, 0.2938, 0.4627]], "relaxed_in": "r²SCAN+rVV10", "starting_structure": "a measured one from the Crystallography Open Database"}, "values": {"band_gap_eV": 3.27, "gap_type": "direct", "valence_top_at": "zone-boundary point k = (0, 0, 0.5)", "conduction_bottom_at": "zone-boundary point k = (0, 0, 0.5)", "least_direct_gap_eV": 3.27, "band_gap_with_spin_orbit_eV": 3.27}, "ground_state": {"method": "r²SCAN+rVV10", "program": "dft", "energy_above_hull_meV_per_atom": 270, "band_gap_eV": 2.39, "magnetic_order": "none"}, "notes_on_the_results": {"notes": ["Spin–orbit coupling doesn't change the gap in r²SCAN on this structure, and so is taken not to change HSE06's.", "The remaining notes are on the crystal's structure and ground state.", "Its volume ends 6% smaller than in the measured structure from which it began. The calculation leaves out thermal and zero-point expansion."]}, "run_times": {"this_property": ["HSE06 single point with band energies (66 atoms, 18 k-points, bands at 6 k-points): 69 s on 32 vCPUs (Intel Xeon).", "r²SCAN single point, 2 runs (66 atoms): 5 s (18 k-points) and 27 s (80 k-points) on 16 vCPUs.", "r²SCAN single point with band energies, 2 runs (66 atoms, 18 k-points): 8 s (bands at 24 k-points) and 19 s (bands at 109 k-points) on 16 vCPUs (AMD EPYC).", "r²SCAN+SOC single point with band energies (66 atoms, 18 k-points, with a search for the band edges over many further k-points): 38 s on 16 vCPUs (Intel Xeon).", "Together these used 63 vCPU-minutes.", "Of these, the runs added for a study of the band edges with spin–orbit coupling (methods run: r²SCAN, r²SCAN+SOC) used 26 vCPU-minutes.", "A calculation may also rest on runs that weren't added for it."]}}